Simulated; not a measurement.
{"formula": "Sc2RhPtAl4", "space_group": "Amm2", "property": "Bader charges", "method": {"name": "r²SCAN, with Bader's analysis of the density", "program": "our DFT code", "known_error": "In our tests on over 100 crystals, our DFT code's and VASP's mean charges of an element differed by 0.01 e in the median, and by about 0.3 e at most, in perchlorates, where our DFT code's match a calculation with all the electrons."}, "notes": ["A Bader charge is not an oxidation state: in a salt it's usually smaller, and in an alloy it also counts how the atoms share the space.", "Our own script averages the atoms' charges, and gives any maximum of the density on a bond between two like atoms of a non-metal or metalloid to those atoms.", "Electrons between the atoms, as in an electride, count as an atom's unless the density has a maximum there.", "The values leave out spin–orbit coupling."], "values": {"mean_charges_e": {"Sc": 1.59, "Rh": -3.77, "Pt": -3.99, "Al": 1.14}, "mean_basin_volumes_Å3": {"Sc": 11.6, "Rh": 33.0, "Pt": 35.0, "Al": 11.6}}, "structure": {"cell": {"a": 6.887, "b": 4.143, "c": 9.637}, "sites": [["Sc", "2a", 0, 0, 0], ["Sc", "2b", 0.5, 0, 0.141], ["Rh", "2a", 0, 0, 0.2775], ["Pt", "2b", 0.5, 0, 0.8585], ["Al", "4c", 0.1962, 0, 0.7119], ["Al", "4c", 0.2992, 0, 0.4251]], "relaxed_in": "r²SCAN", "starting_structure": "a calculated one from the Open Quantum Materials Database"}, "ground_state": {"method": "r²SCAN", "program": "our DFT code", "energy_above_hull_meV_per_atom": 38, "magnetic_order": "none"}, "run_times": {"this_property": ["Our DFT code, r²SCAN single point with Bader charges (8 atoms, 600 k-points): 37 s on 4 vCPUs (AMD EPYC)."]}}